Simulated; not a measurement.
{"formula": "CsSb2F7", "space_group": "C2/c", "property": "lattice thermal conductivity", "of": {"temperature_K": 600}, "method": {"name": "the phonons' Boltzmann equation with three-phonon, four-phonon and isotope scattering, and wave-like tunnelling between branches, on forces from r²SCAN", "program": "The DFT code, phono3py 4.13 and FourPhonon 1.3, with our own scripts for the force constants", "known_error": "In our tests near 300 K, some in PBEsol, crystals that were too anharmonic for this method or had imaginary modes came out at 0.3 to 4 times the measured value."}, "notes": ["An element's sites are numbered in the order in which the structure lists them.", "Wavevectors q are in the reciprocal axes of the conventional cell.", "The values leave out spin–orbit coupling.", "The remaining notes are on the crystal's structure and ground state.", "The gap of a halide in r²SCAN is typically 25 to 35% too narrow, by our tests."], "caution": "Some of these results are doubtful; see the notes after them.", "values": {"conductivity_W_per_m_K": null}, "structure": {"cell": {"a": 19.306, "b": 6.877, "c": 5.516, "beta": 90.44}, "sites": [["Cs", "4c", 0.25, 0.25, 0], ["Sb", "8f", 0.0814, 0.2324, 0.5332], ["F", "4e", 0, 0.9203, 0.25], ["F", "8f", 0.0814, 0.3799, 0.8369], ["F", "8f", 0.1316, 0.0198, 0.6961], ["F", "8f", 0.1777, 0.3317, 0.4955]], "relaxed_in": "r²SCAN", "starting_structure": "a measured one from the Crystallography Open Database"}, "ground_state": {"method": "r²SCAN", "program": "dft", "energy_above_hull_meV_per_atom": 0, "magnetic_order": "none"}, "notes_on_the_results": {"notes": ["The conductivity isn't settled, since at 600 K the calculated widths of its phonons are on average 19.7% of their frequencies, counting none as over 100%, and we trust this perturbation theory only up to 8%. Without four-phonon scattering, whose calculated rates are unsure once they are so high, the mean width would be 11.9%. The fitted force constants give no imaginary phonon.", "The solution itself came to 0.51 W/(m K), as a mean over directions. That and the figures below may be far off, and count as no values. In our tests, crystals that were too anharmonic mostly came out at 0.4 to 0.9 times their measured conductivities, but CuI at 4 times. The force constants were fitted to the forces in 70 randomly displaced supercells, with Born charges found by perturbation theory with r²SCAN.", "By direction, the solution came to 0.60 W/(m K) along a, 0.47 along b and 0.46 along c, and its principal values are 0.42, 0.47 and 0.64. The lowest lies 26° from the normal to a and b.", "The heat capacity is 2.18 MJ/(m³ K). In displacements as large as classical thermal motion's, the cubic forces are 28% of the harmonic ones. The strongest bonds set that figure, which says little of a loosely held atom. Over all the modes, most of which carry little heat, the phonons' widths are on average 19.7% of their frequencies, and would be 11.9% without four-phonon scattering. Four-phonon collisions make 30% of the scattering of those that carry the heat.", "Half of the heat is carried by phonons below 29 cm⁻¹, and nine tenths below 322, in a spectrum that reaches 570 and whose widest gap runs from 362 to 449. Half is carried by free paths of over 1.2 nm, in modes that hold 1.3% of the heat capacity. Half is carried by phonons that are faster than 1.3 km/s, and half by those that live longer than 0.97 ps. These medians follow whichever modes still carry the heat, so more scattering can raise them.", "By frequency, in steps of 50 cm⁻¹ from zero, the shares of the heat are 68, 10, 3, 3, 2, 4, 1, 0, 0 and 5%, with 4% above 500. By branch, counted from the lowest at each wavevector, the first 6 carry 18, 21, 21, 4, 3 and 2%, and the other 54 together 32%.", "These are the 8 modes with the largest shares of the heat on this mesh of 378 wavevectors, each with its number of equivalent wavevectors, its frequency, speed and lifetime, and their joint share: branch 3 at q = (1/3, 0, 0), ×2, 17 cm⁻¹, 2.9 km/s, 5.6 ps, 3.5%; branch 3 at q = (0, 1/7, 0), ×2, 18 cm⁻¹, 2.6 km/s, 3.3 ps, 2.1%; branch 3 at q = (0, 0, 1/9), ×2, 15 cm⁻¹, 2.3 km/s, 4.3 ps, 2.1%; branch 2 at q = (1/3, 0, 0), ×2, 10 cm⁻¹, 1.7 km/s, 9.6 ps, 2.1%; branch 3 at q = (0, 1/7, 1/9), ×4, 23 cm⁻¹, 2.3 km/s, 2.2 ps, 1.8%; branch 3 at q = (1/3, 1/7, 0), ×4, 24 cm⁻¹, 2.5 km/s, 1.9 ps, 1.7%; branch 2 at q = (0, 0, 1/9), ×2, 10 cm⁻¹, 1.4 km/s, 8.4 ps, 1.6%; branch 1 at q = (0, 0, 1/9), ×2, 9 cm⁻¹, 1.3 km/s, 9.2 ps, 1.5%. The modes nearest Γ also stand for the longer waves that the mesh misses, so their shares, and those of the lowest frequencies, depend on the mesh. The four-phonon rates are sampled at random, so the lifetime and share of a mode that is scattered mostly that way can be far off.", "It would be 14% higher without four-phonon scattering, the same with one isotope of each element, and the same by relaxation times. Tunnelling between modes gives 76% of it, or 0.39 W/(m K), which is left out of the shares of the heat above. Our own correction for the longest sound waves, which phono3py's mesh samples poorly, gives 3% of the conductivity. In grains of 100 nm, whose walls scatter every phonon, it is 0.51 W/(m K), or 100% as much. That includes 0.39 W/(m K) of tunnelling, which was calculated again with the walls' scattering added to the modes' widths. Of the heat in those grains, tunnelling aside, half is carried below 31 cm⁻¹ and nine tenths below 339, and the lowest three branches carry 58%. With tunnelling, the conductivity within such a grain is 0.59 W/(m K) along a, 0.47 along b and 0.46 along c. Tunnelling isn't calculated again for the mean values without four-phonon scattering and with one isotope of each element, but is held at 0.39 W/(m K).", "By the fitted force constants, the lowest optical mode at Γ is 42 cm⁻¹, with 79% of its kinetic energy on Cs and 13% on Sb; and the lowest mode of the waves that double the cell, at the zone-boundary point q = (1, 0, 0), is 23 cm⁻¹, moving the atoms mostly along b, with 44% of its kinetic energy on Cs, 29% on Sb and 27% on F (11% on F4). Under 40 cm⁻¹ the fit can be off by tens of cm⁻¹, and can hide a weak instability. A mode can be low because its atoms are heavy, so these shares needn't show which atom is held most loosely.", "At 600 K its phonons are strongly damped. Heat then also shifts their frequencies, which is left out, and can change the value by a third or more.", "A separate calculation of its harmonic spectrum, by frozen waves, found no imaginary mode at its own wavevectors."]}, "run_times": {"this_property": ["Drawing of randomly displaced supercells: 3 s on 4 vCPUs (AMD EPYC).", "r²SCAN single point, 70 runs: from 8 s (60 atoms, 4 k-points) to 26 s (100 atoms, 6 k-points) on 16 vCPUs (AMD EPYC), summing to 15 min.", "r²SCAN single point, 4 runs (100 atoms, 1 k-point): 18 to 22 s each on 4 vCPUs (AMD EPYC), summing to 78 s.", "r²SCAN DFPT permittivity and Born charges with their ground state (20 atoms, 24 k-points, further k-points of its own for the field's response): 17 s on 16 vCPUs (AMD EPYC).", "phono3py and FourPhonon, phonon Boltzmann transport with three-phonon scattering and randomly sampled four-phonon processes, after a fit of force constants to given forces (20 atoms, 378 three-phonon q-points): 7.5 min on 16 vCPUs (AMD EPYC).", "Together these used 6.3 vCPU-hours."]}}